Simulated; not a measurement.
{"formula": "Sr2Mg3H10", "space_group": "C2/m", "property": "elastic stiffness", "method": {"name": "r²SCAN, from the stresses under strains of about 1% with the atoms relaxed, at 0 K", "program": "dft", "known_error": "In our tests of r²SCAN on semiconductors and insulators without moments, the bulk modulus was typically 6% from the measured one (167 crystals), and the shear modulus 4%, mostly too high (57)."}, "notes": ["The constants are the independent ones, in Voigt's notation, with x along a and y in the plane of a and b.", "The first three moduli are a polycrystal's, as Hill's means of Reuss's and Voigt's bounds, and they give the sound speeds and the Debye temperature. The hydrostatic bulk modulus is a single crystal's, in the limit of zero pressure. The minimum conductivity is Cahill's estimate of what vibrations alone would carry in the same solid fully disordered, at high temperature, and isn't the crystal's.", "An elastically stable crystal can still have unstable vibrations.", "The remaining notes are on the crystal's structure and ground state.", "The gap in r²SCAN is typically 20 to 30% too narrow, by our tests."], "structure": {"cell": {"a": 17.508, "b": 5.68, "c": 7.419, "beta": 111.31}, "sites": [["Sr", "4i", 0.1161, 0, 0.7211], ["Sr", "4i", 0.2196, 0, 0.3145], ["Mg", "4g", 0, 0.2428, 0], ["Mg", "4i", 0.3251, 0, 0.9805], ["Mg", "4i", 0.4247, 0, 0.5515], ["H", "4e", 0.25, 0.25, 0], ["H", "4h", 0, 0.2695, 0.5], ["H", "4i", 0.0157, 0, 0.1886], ["H", "4i", 0.262, 0, 0.7124], ["H", "4i", 0.3645, 0, 0.2574], ["H", "4i", 0.4791, 0, 0.8224], ["H", "8j", 0.1134, 0.2291, 0.0277], ["H", "8j", 0.1534, 0.2561, 0.4825]], "relaxed_in": "r²SCAN", "starting_structure": "a calculated one from the Materials Project"}, "values": {"bulk_modulus_GPa": 44.8, "shear_modulus_GPa": 30.1, "young_modulus_GPa": 73.7, "poisson_ratio": 0.23, "elastically_stable": true, "elastic_constants_GPa": {"C11": 92.9, "C12": 17.8, "C13": 27.8, "C22": 93.5, "C23": 31.1, "C33": 65.1, "C44": 36.6, "C55": 29.0, "C66": 31.8, "C15": -6.5, "C25": 1.6, "C35": 4.4, "C46": 2.1}, "density_g_per_cm3": 2.5, "hydrostatic_bulk_modulus_GPa": 44.5, "bulk_modulus_bounds_GPa": [44.5, 45.0], "shear_modulus_bounds_GPa": [29.0, 31.1], "universal_anisotropy_index": 0.38, "bulk_over_shear_modulus": 1.49, "young_moduli_along_x_y_z_GPa": [78.3, 78.4, 48.3], "linear_compressibilities_along_x_y_z_per_TPa": [6.69, 6.25, 9.53], "longitudinal_sound_speed_km_per_s": 5.83, "transverse_sound_speed_km_per_s": 3.47, "mean_sound_speed_km_per_s": 3.84, "debye_temperature_K": 508, "minimum_lattice_thermal_conductivity_W_per_m_K": 1.4}, "ground_state": {"method": "r²SCAN", "program": "dft", "energy_above_hull_meV_per_atom": 1, "magnetic_order": "none"}, "run_times": {"this_property": ["r²SCAN relaxation in a fixed cell for the elastic constants, 5 runs (30 atoms, 60 k-points): from 3 s (3 steps) to 3 s (4 steps) on one H100 GPU, summing to 16 s.", "r²SCAN relaxation in a fixed cell for the elastic constants (30 atoms, 60 k-points, 4 steps): 34 s on 4 vCPUs (Intel Xeon Platinum 8375C).", "r²SCAN relaxation in a fixed cell for the elastic constants, 3 runs (30 atoms, 60 k-points): from 11 s (4 steps) to 57 s (3 steps) on 16 vCPUs, summing to 93 s.", "Together these used 27 vCPU-minutes and 16 s of an H100."]}}